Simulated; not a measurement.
{"series": "recombinative desorption, as the crystal changes (reaction: H* + H* → H₂(g); face: (110); cover of the other sites: H; site: two bonded surface atoms)", "what_changes": "the crystal", "about": "These values are gathered from the members' own records, and the series may have further members that aren't given here. A pair of members is compared in the methods that have both. The methods disagree on it if two put it in opposite orders, each by more than any stated margin, and it's otherwise too close to tell if one is within that margin. Signs are counted likewise. A percentage is null where the mean size is within the margin. Agreement between methods doesn't show that they're right.", "quantities": [{"quantity": "the barrier from the lowest earlier minimum on the surface to the saddle, in eV", "methods_and_checks": [{"for": ["Ge, at two bonded surface atoms (Ge–H and Ge–H)", "Si, at two bonded surface atoms (Si–H and Si–H)"], "about": "Plane-wave PAW DFT on slabs in the DFT code, with no zero-point terms. A learned potential proposed the structures, r²SCAN+rVV10 converged them, and any other method is a single point on those. This sort of step missed our check against measurements. Against 6 measured barriers to the desorption of H₂ from Si, Ge and diamond, and of HCl and HBr from Ge, with zero-point terms added and the lowest of our mechanisms for each, r²SCAN+rVV10 was off by 0.33 eV on average (15% of their mean size), and too high in 4. On the same structures the error was 0.34 eV (15%) in HSE06-D3(BJ), 0.43 eV (19%) in rev-vdW-DF2, 0.49 eV (21%) in RPBE. Of 8 differences over 0.3 eV between those cases, r²SCAN+rVV10 had the right sign in 8, and was off by 0.63 eV (39%) on average. Most of the references rest on desorption peaks with an assumed prefactor, and are uncertain by about 15%. The largest misses, on diamond, are each for one mechanism. RPBE has no dispersion term, so can put a state that dispersion binds, as it does a large adsorbed molecule, far too high. The methods' agreement is therefore also counted without it. A value “on a cluster” is a hybrid's on the slab, corrected to the named method on a cluster that is cut from it, and so isn't independent of that hybrid's."}, {"for": ["diamond, at two bonded surface atoms (C–H and C–H)"], "about": "Plane-wave PAW DFT on slabs in the DFT code, with no zero-point terms. A learned potential proposed the structures, r²SCAN+rVV10 converged them, and any other method is a single point on those. This sort of step missed our check against measurements. Against 6 measured barriers to the desorption of H₂ from Si, Ge and diamond, and of HCl and HBr from Ge, with zero-point terms added and the lowest of our mechanisms for each, r²SCAN+rVV10 was off by 0.33 eV on average (15% of their mean size), and too high in 4. On the same structures the error was 0.34 eV (15%) in HSE06-D3(BJ), 0.43 eV (19%) in rev-vdW-DF2, 0.49 eV (21%) in RPBE. Of 8 differences over 0.3 eV between those cases, r²SCAN+rVV10 had the right sign in 8, and was off by 0.63 eV (39%) on average. Most of the references rest on desorption peaks with an assumed prefactor, and are uncertain by about 15%. The largest misses, on diamond, are each for one mechanism. RPBE has no dispersion term, so can put a state that dispersion binds, as it does a large adsorbed molecule, far too high. The methods' agreement is therefore also counted without it."}], "members": [{"member": "Ge, at two bonded surface atoms (Ge–H and Ge–H)", "r²SCAN+rVV10": 2.46, "CCSD(T) on a cluster": 2.7, "HSE06-D3(BJ)": 2.52, "rev-vdW-DF2": 2.13, "RPBE": 2.18, "ωB97M-V on a cluster": 2.86}, {"member": "Si, at two bonded surface atoms (Si–H and Si–H)", "r²SCAN+rVV10": 2.85, "CCSD(T) on a cluster": 3.08, "HSE06-D3(BJ)": 2.83, "rev-vdW-DF2": 2.7, "RPBE": 2.72, "ωB97M-V on a cluster": 3.05}, {"member": "diamond, at two bonded surface atoms (C–H and C–H)", "note": "Its own record lists a doubt. Its saddle is very loose, or another motion's. The program warned of one of its states in rev-vdW-DF2 and RPBE.", "r²SCAN+rVV10": 4.09, "HSE06-D3(BJ)": 4.24, "rev-vdW-DF2": 4.17, "RPBE": 4.07}], "agreement": {"margin": 0.03, "all methods but CCSD(T) on a cluster and RPBE and ωB97M-V on a cluster": {"on_each_member's_sign": {"agree": 3, "disagree": 0}, "on_each_pair's_order": {"agree": 3, "disagree": 0}}, "all methods": {"on_each_member's_sign": {"agree": 3, "disagree": 0}, "on_each_pair's_order": {"agree": 3, "disagree": 0}}, "HSE06-D3(BJ) against r²SCAN+rVV10": {"on_each_member's_sign": {"agree": 3, "disagree": 0}, "on_each_pair's_order": {"agree": 3, "disagree": 0}, "mean_difference": 0.0633, "mean_absolute_difference_as_percent_of_the_mean_size": 2.4, "mean_absolute_difference_in_changes_between_members_as_percent_of_their_mean_size": 10.4}, "rev-vdW-DF2 against r²SCAN+rVV10": {"on_each_member's_sign": {"agree": 3, "disagree": 0}, "on_each_pair's_order": {"agree": 3, "disagree": 0}, "mean_difference": -0.133, "mean_absolute_difference_as_percent_of_the_mean_size": 6.0, "mean_absolute_difference_in_changes_between_members_as_percent_of_their_mean_size": 25.2}, "RPBE against r²SCAN+rVV10": {"on_each_member's_sign": {"agree": 3, "disagree": 0}, "on_each_pair's_order": {"agree": 3, "disagree": 0}, "mean_difference": -0.143, "mean_absolute_difference_as_percent_of_the_mean_size": 4.6, "mean_absolute_difference_in_changes_between_members_as_percent_of_their_mean_size": 16.0}, "CCSD(T) on a cluster against r²SCAN+rVV10": {"on_each_member's_sign": {"agree": 2, "disagree": 0}, "on_each_pair's_order": {"agree": 1, "disagree": 0}, "mean_difference": 0.235, "mean_absolute_difference_as_percent_of_the_mean_size": 8.9, "mean_absolute_difference_in_changes_between_members_as_percent_of_their_mean_size": 2.6}, "ωB97M-V on a cluster against r²SCAN+rVV10": {"on_each_member's_sign": {"agree": 2, "disagree": 0}, "on_each_pair's_order": {"agree": 1, "disagree": 0}, "mean_difference": 0.3, "mean_absolute_difference_as_percent_of_the_mean_size": 11.3, "mean_absolute_difference_in_changes_between_members_as_percent_of_their_mean_size": 51.3}}}, {"quantity": "the largest rise on the whole way from the reactants to the products, any desorption included, in eV", "methods_and_checks": [{"for": ["Ge, at two bonded surface atoms (Ge–H and Ge–H)", "Si, at two bonded surface atoms (Si–H and Si–H)"], "about": "Plane-wave PAW DFT on slabs in the DFT code, with no zero-point terms. A learned potential proposed the structures, r²SCAN+rVV10 converged them, and any other method is a single point on those. This sort of step missed our check against measurements. Against 6 measured barriers to the desorption of H₂ from Si, Ge and diamond, and of HCl and HBr from Ge, with zero-point terms added and the lowest of our mechanisms for each, r²SCAN+rVV10 was off by 0.33 eV on average (15% of their mean size), and too high in 4. On the same structures the error was 0.34 eV (15%) in HSE06-D3(BJ), 0.43 eV (19%) in rev-vdW-DF2, 0.49 eV (21%) in RPBE. Of 8 differences over 0.3 eV between those cases, r²SCAN+rVV10 had the right sign in 8, and was off by 0.63 eV (39%) on average. Most of the references rest on desorption peaks with an assumed prefactor, and are uncertain by about 15%. The largest misses, on diamond, are each for one mechanism. RPBE has no dispersion term, so can put a state that dispersion binds, as it does a large adsorbed molecule, far too high. The methods' agreement is therefore also counted without it. A value “on a cluster” is a hybrid's on the slab, corrected to the named method on a cluster that is cut from it, and so isn't independent of that hybrid's."}, {"for": ["diamond, at two bonded surface atoms (C–H and C–H)"], "about": "Plane-wave PAW DFT on slabs in the DFT code, with no zero-point terms. A learned potential proposed the structures, r²SCAN+rVV10 converged them, and any other method is a single point on those. This sort of step missed our check against measurements. Against 6 measured barriers to the desorption of H₂ from Si, Ge and diamond, and of HCl and HBr from Ge, with zero-point terms added and the lowest of our mechanisms for each, r²SCAN+rVV10 was off by 0.33 eV on average (15% of their mean size), and too high in 4. On the same structures the error was 0.34 eV (15%) in HSE06-D3(BJ), 0.43 eV (19%) in rev-vdW-DF2, 0.49 eV (21%) in RPBE. Of 8 differences over 0.3 eV between those cases, r²SCAN+rVV10 had the right sign in 8, and was off by 0.63 eV (39%) on average. Most of the references rest on desorption peaks with an assumed prefactor, and are uncertain by about 15%. The largest misses, on diamond, are each for one mechanism. RPBE has no dispersion term, so can put a state that dispersion binds, as it does a large adsorbed molecule, far too high. The methods' agreement is therefore also counted without it."}], "members": [{"member": "Ge, at two bonded surface atoms (Ge–H and Ge–H)", "r²SCAN+rVV10": 2.46, "CCSD(T) on a cluster": 2.7, "HSE06-D3(BJ)": 2.52, "rev-vdW-DF2": 2.13, "RPBE": 2.18, "ωB97M-V on a cluster": 2.86}, {"member": "Si, at two bonded surface atoms (Si–H and Si–H)", "r²SCAN+rVV10": 2.85, "CCSD(T) on a cluster": 3.08, "HSE06-D3(BJ)": 2.83, "rev-vdW-DF2": 2.7, "RPBE": 2.72, "ωB97M-V on a cluster": 3.05}, {"member": "diamond, at two bonded surface atoms (C–H and C–H)", "note": "Its own record lists a doubt. Its saddle is very loose, or another motion's. The program warned of one of its states in rev-vdW-DF2 and RPBE.", "r²SCAN+rVV10": 4.09, "HSE06-D3(BJ)": 4.24, "rev-vdW-DF2": 4.17, "RPBE": 4.07}], "agreement": {"margin": 0.03, "all methods but CCSD(T) on a cluster and RPBE and ωB97M-V on a cluster": {"on_each_member's_sign": {"agree": 3, "disagree": 0}, "on_each_pair's_order": {"agree": 3, "disagree": 0}}, "all methods": {"on_each_member's_sign": {"agree": 3, "disagree": 0}, "on_each_pair's_order": {"agree": 3, "disagree": 0}}, "HSE06-D3(BJ) against r²SCAN+rVV10": {"on_each_member's_sign": {"agree": 3, "disagree": 0}, "on_each_pair's_order": {"agree": 3, "disagree": 0}, "mean_difference": 0.0633, "mean_absolute_difference_as_percent_of_the_mean_size": 2.4, "mean_absolute_difference_in_changes_between_members_as_percent_of_their_mean_size": 10.4}, "rev-vdW-DF2 against r²SCAN+rVV10": {"on_each_member's_sign": {"agree": 3, "disagree": 0}, "on_each_pair's_order": {"agree": 3, "disagree": 0}, "mean_difference": -0.133, "mean_absolute_difference_as_percent_of_the_mean_size": 6.0, "mean_absolute_difference_in_changes_between_members_as_percent_of_their_mean_size": 25.2}, "RPBE against r²SCAN+rVV10": {"on_each_member's_sign": {"agree": 3, "disagree": 0}, "on_each_pair's_order": {"agree": 3, "disagree": 0}, "mean_difference": -0.143, "mean_absolute_difference_as_percent_of_the_mean_size": 4.6, "mean_absolute_difference_in_changes_between_members_as_percent_of_their_mean_size": 16.0}, "CCSD(T) on a cluster against r²SCAN+rVV10": {"on_each_member's_sign": {"agree": 2, "disagree": 0}, "on_each_pair's_order": {"agree": 1, "disagree": 0}, "mean_difference": 0.235, "mean_absolute_difference_as_percent_of_the_mean_size": 8.9, "mean_absolute_difference_in_changes_between_members_as_percent_of_their_mean_size": 2.6}, "ωB97M-V on a cluster against r²SCAN+rVV10": {"on_each_member's_sign": {"agree": 2, "disagree": 0}, "on_each_pair's_order": {"agree": 1, "disagree": 0}, "mean_difference": 0.3, "mean_absolute_difference_as_percent_of_the_mean_size": 11.3, "mean_absolute_difference_in_changes_between_members_as_percent_of_their_mean_size": 51.3}}}, {"quantity": "the reaction energy, in eV", "methods_and_checks": [{"for": ["Ge, at two bonded surface atoms (Ge–H and Ge–H)", "Si, at two bonded surface atoms (Si–H and Si–H)"], "about": "Plane-wave PAW DFT on slabs in the DFT code, with no zero-point terms. A learned potential proposed the structures, r²SCAN+rVV10 converged them, and any other method is a single point on those. This sort of step missed our check against measurements. Against 6 measured barriers to the desorption of H₂ from Si, Ge and diamond, and of HCl and HBr from Ge, with zero-point terms added and the lowest of our mechanisms for each, r²SCAN+rVV10 was off by 0.33 eV on average (15% of their mean size), and too high in 4. On the same structures the error was 0.34 eV (15%) in HSE06-D3(BJ), 0.43 eV (19%) in rev-vdW-DF2, 0.49 eV (21%) in RPBE. Of 8 differences over 0.3 eV between those cases, r²SCAN+rVV10 had the right sign in 8, and was off by 0.63 eV (39%) on average. Most of the references rest on desorption peaks with an assumed prefactor, and are uncertain by about 15%. The largest misses, on diamond, are each for one mechanism. RPBE has no dispersion term, so can put a state that dispersion binds, as it does a large adsorbed molecule, far too high. The methods' agreement is therefore also counted without it. A value “on a cluster” is a hybrid's on the slab, corrected to the named method on a cluster that is cut from it, and so isn't independent of that hybrid's."}, {"for": ["diamond, at two bonded surface atoms (C–H and C–H)"], "about": "Plane-wave PAW DFT on slabs in the DFT code, with no zero-point terms. A learned potential proposed the structures, r²SCAN+rVV10 converged them, and any other method is a single point on those. This sort of step missed our check against measurements. Against 6 measured barriers to the desorption of H₂ from Si, Ge and diamond, and of HCl and HBr from Ge, with zero-point terms added and the lowest of our mechanisms for each, r²SCAN+rVV10 was off by 0.33 eV on average (15% of their mean size), and too high in 4. On the same structures the error was 0.34 eV (15%) in HSE06-D3(BJ), 0.43 eV (19%) in rev-vdW-DF2, 0.49 eV (21%) in RPBE. Of 8 differences over 0.3 eV between those cases, r²SCAN+rVV10 had the right sign in 8, and was off by 0.63 eV (39%) on average. Most of the references rest on desorption peaks with an assumed prefactor, and are uncertain by about 15%. The largest misses, on diamond, are each for one mechanism. RPBE has no dispersion term, so can put a state that dispersion binds, as it does a large adsorbed molecule, far too high. The methods' agreement is therefore also counted without it."}], "members": [{"member": "Ge, at two bonded surface atoms (Ge–H and Ge–H)", "r²SCAN+rVV10": 1.39, "CCSD(T) on a cluster": 1.45, "HSE06-D3(BJ)": 1.42, "rev-vdW-DF2": 0.95, "RPBE": 0.83, "ωB97M-V on a cluster": 1.49}, {"member": "Si, at two bonded surface atoms (Si–H and Si–H)", "r²SCAN+rVV10": 2.28, "CCSD(T) on a cluster": 2.27, "HSE06-D3(BJ)": 2.25, "rev-vdW-DF2": 2.02, "RPBE": 1.88, "ωB97M-V on a cluster": 2.32}, {"member": "diamond, at two bonded surface atoms (C–H and C–H)", "note": "Its own record lists a doubt.", "r²SCAN+rVV10": 3.43, "HSE06-D3(BJ)": 3.68, "rev-vdW-DF2": 3.26, "RPBE": 3.02}], "agreement": {"margin": 0.03, "all methods but CCSD(T) on a cluster and RPBE and ωB97M-V on a cluster": {"on_each_member's_sign": {"agree": 3, "disagree": 0}, "on_each_pair's_order": {"agree": 3, "disagree": 0}}, "all methods": {"on_each_member's_sign": {"agree": 3, "disagree": 0}, "on_each_pair's_order": {"agree": 3, "disagree": 0}}, "HSE06-D3(BJ) against r²SCAN+rVV10": {"on_each_member's_sign": {"agree": 3, "disagree": 0}, "on_each_pair's_order": {"agree": 3, "disagree": 0}, "mean_difference": 0.0833, "mean_absolute_difference_as_percent_of_the_mean_size": 4.4, "mean_absolute_difference_in_changes_between_members_as_percent_of_their_mean_size": 13.7}, "rev-vdW-DF2 against r²SCAN+rVV10": {"on_each_member's_sign": {"agree": 3, "disagree": 0}, "on_each_pair's_order": {"agree": 3, "disagree": 0}, "mean_difference": -0.29, "mean_absolute_difference_as_percent_of_the_mean_size": 12.3, "mean_absolute_difference_in_changes_between_members_as_percent_of_their_mean_size": 13.2}, "RPBE against r²SCAN+rVV10": {"on_each_member's_sign": {"agree": 3, "disagree": 0}, "on_each_pair's_order": {"agree": 3, "disagree": 0}, "mean_difference": -0.457, "mean_absolute_difference_as_percent_of_the_mean_size": 19.3, "mean_absolute_difference_in_changes_between_members_as_percent_of_their_mean_size": 7.8}, "CCSD(T) on a cluster against r²SCAN+rVV10": {"on_each_member's_sign": {"agree": 2, "disagree": 0}, "on_each_pair's_order": {"agree": 1, "disagree": 0}, "mean_difference": 0.025, "mean_absolute_difference_as_percent_of_the_mean_size": 1.9, "mean_absolute_difference_in_changes_between_members_as_percent_of_their_mean_size": 7.9}, "ωB97M-V on a cluster against r²SCAN+rVV10": {"on_each_member's_sign": {"agree": 2, "disagree": 0}, "on_each_pair's_order": {"agree": 1, "disagree": 0}, "mean_difference": 0.07, "mean_absolute_difference_as_percent_of_the_mean_size": 3.8, "mean_absolute_difference_in_changes_between_members_as_percent_of_their_mean_size": 6.7}}}]}